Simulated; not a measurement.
{"formula": "In3Sn", "space_group": "P4/mmm", "property": "plasma frequency and Fermi velocity", "method": {"name": "r²SCAN", "program": "The DFT code and BoltzTraP2 26.3.1", "known_error": "In our tests on 28 metals, its plasma frequencies missed the measured ones by 13% in the median and were mostly too high, most of all in the magnets Fe and FeSn, at 1.7 and 2.6 times the measured."}, "notes": ["BoltzTraP2 interpolated the bands from 3150 irreducible k-points. The sums over the Fermi surface are at 300 K, without spin–orbit coupling. The plasma frequency is Drude's, unscreened. All electrons are taken to have one mean free path λ, which isn't calculated. Correlations that make electrons heavier are left out.", "The remaining notes are on the crystal's structure and ground state.", "r²SCAN puts grey tin, the reference for Sn, about 0.1 eV per atom too far below white tin, the metal (against the real difference in Mehl et al., arXiv:2010.07168). So a metal's formation energy can be about 0.1 eV too high for each Sn atom, as our fit to measured intermetallics also finds, with a wide scatter. That changes its energy above the hull only where elemental Sn is a competing phase."], "values": {"plasma_frequency_eV": 9.73, "rms_fermi_velocity_1e5_m_per_s": 14.6, "resistivity_times_mean_free_path_1e-16_ohm_m2": 7.86, "lowest_plasma_frequency_eV": 9.55, "highest_plasma_frequency_eV": 9.81, "resistivity_times_mean_free_path_along_best_axis_1e-16_ohm_m2": 7.69, "resistivity_times_mean_free_path_along_worst_axis_1e-16_ohm_m2": 8.24}, "structure": {"cell": {"a": 4.88, "c": 4.458}, "sites": [["In", "1a", 0, 0, 0], ["In", "2e", 0, 0.5, 0.5], ["Sn", "1c", 0.5, 0.5, 0]], "relaxed_in": "r²SCAN", "starting_structure": "a calculated one from the Alexandria database"}, "ground_state": {"method": "r²SCAN", "program": "dft", "energy_above_hull_meV_per_atom": 73, "magnetic_order": "none"}, "notes_on_the_results": {"notes": ["The plasma frequency is 9.81 eV in the ab plane and 9.55 along c, with a root mean square of 9.73. On their own k-mesh, these sums have 0.45 states per eV and atom at the Fermi level.", "The resistivity times λ is 7.69 × 10⁻¹⁶ Ω m² in the ab plane and 8.24 along c, with a harmonic mean of 7.86.", "The remaining notes are on the crystal's structure and ground state.", "The crystal's relaxation began in space group Pmmm with 4 atoms in the primitive cell, and ended within 0.03 Å of the higher symmetry of space group P4/mmm."]}, "run_times": {"this_property": ["r²SCAN single point with band energies, 7 runs (4 atoms, 384 k-points): from 7 s (bands at 80 k-points) to 15 s (bands at 320 k-points) on 4 vCPUs (AMD EPYC), summing to 81 s.", "r²SCAN single point with band energies, 2 runs (4 atoms, 384 k-points): 9 s (bands at 1,155 k-points) and 20 s (bands at 3,150 k-points) on 16 vCPUs (AMD EPYC).", "BoltzTraP2, band interpolation and Boltzmann transport, 5 runs (4 atoms): from 19 s (4 bands, 80 irreducible k-points) to 2.4 min (5 bands, 3,150 irreducible k-points) on 4 vCPUs (AMD EPYC), summing to 3.8 min.", "Together these used 28 vCPU-minutes."]}}